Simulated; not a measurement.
{"material": "amorphous Si₀.₈La₀.₂O₁.₃₈N₀.₃₅ on GaN", "family": "amorphous insulators on GaN and silicon carbide", "design": {"channel": "GaN", "host": "Si", "guest": "La", "share": 0.2, "nitrogen": 0.2}, "what": "one periodic stack of amorphous Si₀.₈La₀.₂O₁.₃₈N₀.₃₅ and GaN(0001), with two interfaces", "formula": "Ga120La9H18N137O69Si36", "method": "Quenched from the melt with the learned potential PET-MAD, and partly relaxed in r²SCAN with the channel's inner planes held. The barriers use this stack's line-up, HSE06 edges for the channel, and dielectric-dependent PBE0 edges for the vibrating glass. The channel is two mirrored halves, whose backs are capped with hydrogen and face each other across a gap.", "check_against_measurements": {"summary": "Barriers for holes were compared with 18 photoemission values from three groups, mostly of simple oxides on GaN. A change of insulator within one group's values was 0.63 eV off, against 1.03 eV for predicting no change, but among the metal oxides alone it was hardly better than predicting no change. Barriers for electrons failed the same check (1.6 eV off, no better than no change), and oxynitrides, the interface's own dipole and the other properties are unchecked.", "properties": {"barrier for holes": {"bar": "missed, with an error in a change of 0.63 eV, where 0.5 was allowed and predicting no change gives 1.03", "least_change_taken_as_resolved": "0.65 eV"}}, "failed": {"barrier for electrons": "an error in a change of 1.63 eV, against a bar of 0.50 and 1.60 for predicting no change"}}, "known_limit": "Against 12 measured cases on GaN and SiC, ten of this method's conduction edges were within about 0.8 eV, as often high as low. MgO's was about 3 eV too low, and that of an oxide of Al and Ti 1.5 eV too high. So a change in the barrier for electrons between insulators was no better than predicting none.", "caveats": ["By our own rule, a cell is partly crystallised if its cations' strongest Bragg peak is over half a perfect crystal's. Glassy ones have 0.15 to 0.4 of it, and some lie between.", "The hybrid's gaps of these glasses can miss those of real films by about 2 eV either way. Silica's is 9.9 eV against a measured 8.9 (Afanas'ev and Stesmans, 2000), and MgO's barriers on GaN are 2.3 eV for holes and 0.1 for electrons, against a measured 1.2 and 2.8 (Supardan and colleagues, 2019)."], "against_photoemission": "This very pair wasn't compared. In the check's SiO₂ on GaN, the barrier for holes is within 0.1 eV of the median of 2 series of measurements (whose values span 1.2 eV). Nitrogen moves the valence edge, and this design may miss by another amount.", "quench_ps": 13.8, "partly_crystallised": false, "strongest_bragg_peak_of_the_cations": 0.189, "barriers_ev": {"electrons": 2.441, "holes": 0.946}, "r2scan_gap_at_one_k_point_ev": 0.042, "largest_force_left_ev_angstrom": 0.07, "structure_from_learned_potential": {"lattice_angstrom": [[9.567, 5.524, 0.0], [-9.567, 5.524, 0.0], [0.0, 0.0, 47.563]], "sites_fractional": [["Ga", 0.0031, 0.5038, 0.5894], ["Ga", 0.169, 0.8359, 0.5884], ["Ga", 0.9976, 0.9995, 0.5904], ["Ga", 0.165, 0.3339, 0.5916], ["Ga", 0.3349, 0.6689, 0.5865], ["Ga", 0.3317, 0.1663, 0.5825], ["Ga", 0.4998, 0.5011, 0.5823], ["Ga", 0.6663, 0.8348, 0.5908], ["Ga", 0.5035, 0.9985, 0.5913], ["Ga", 0.6662, 0.3351, 0.5907], ["Ga", 0.8382, 0.6671, 0.5891], ["Ga", 0.8347, 0.1693, 0.5918], ["N", 0.1681, 0.6683, 0.5755], ["N", 0.3384, 0.002, 0.577], ["N", 0.1645, 0.1664, 0.5765], ["N", 0.331, 0.4975, 0.576], ["N", 0.5032, 0.8346, 0.5752], ["N", 0.4992, 0.3336, 0.5755], ["N", 0.6697, 0.6683, 0.5777], ["N", 0.8313, 0.0006, 0.5774], ["N", 0.6673, 0.1674, 0.5782], ["N", 0.8343, 0.4998, 0.5763], ["N", 0.0011, 0.8371, 0.5761], ["N", 0.9997, 0.3356, 0.5769], ["Ga", 0.1659, 0.6661, 0.5344], ["Ga", 0.3344, 0.9983, 0.5344], ["Ga", 0.1642, 0.1665, 0.5345], ["Ga", 0.3307, 0.4989, 0.5341], ["Ga", 0.5013, 0.8343, 0.5346], ["Ga", 0.5017, 0.3332, 0.5333], ["Ga", 0.6694, 0.6695, 0.5345], ["Ga", 0.8329, 0.0007, 0.5357], ["Ga", 0.6674, 0.1664, 0.5361], ["Ga", 0.834, 0.4998, 0.5352], ["Ga", 0.0002, 0.8345, 0.5349], ["Ga", 0.9991, 0.3334, 0.5356], ["N", 0.0, 0.5, 0.5218], ["N", 0.1667, 0.8333, 0.5218], ["N", 0.0, 0.0, 0.5218], ["N", 0.1667, 0.3333, 0.5218], ["N", 0.3333, 0.6667, 0.5218], ["N", 0.3333, 0.1667, 0.5218], ["N", 0.5, 0.5, 0.5218], ["N", 0.6667, 0.8333, 0.5218], ["N", 0.5, 0.0, 0.5218], ["N", 0.6667, 0.3333, 0.5218], ["N", 0.8333, 0.6667, 0.5218], ["N", 0.8333, 0.1667, 0.5218], ["Ga", 0.0, 0.5, 0.4807], ["Ga", 0.1667, 0.8333, 0.4807], ["Ga", 0.0, 0.0, 0.4807], ["Ga", 0.1667, 0.3333, 0.4807], ["Ga", 0.3333, 0.6667, 0.4807], ["Ga", 0.3333, 0.1667, 0.4807], ["Ga", 0.5, 0.5, 0.4807], ["Ga", 0.6667, 0.8333, 0.4807], ["Ga", 0.5, 0.0, 0.4807], ["Ga", 0.6667, 0.3333, 0.4807], ["Ga", 0.8333, 0.6667, 0.4807], ["Ga", 0.8333, 0.1667, 0.4807], ["N", 0.1667, 0.6667, 0.4672], ["N", 0.3333, 1.0, 0.4672], ["N", 0.1667, 0.1667, 0.4672], ["N", 0.3333, 0.5, 0.4672], ["N", 0.5, 0.8333, 0.4672], ["N", 0.5, 0.3333, 0.4672], ["N", 0.6667, 0.6667, 0.4672], ["N", 0.8333, 1.0, 0.4672], ["N", 0.6667, 0.1667, 0.4672], ["N", 0.8333, 0.5, 0.4672], ["N", 0.0, 0.8333, 0.4672], ["N", 1.0, 0.3333, 0.4672], ["Ga", 0.1667, 0.6667, 0.4261], ["Ga", 0.3333, 1.0, 0.4261], ["Ga", 0.1667, 0.1667, 0.4261], ["Ga", 0.3333, 0.5, 0.4261], ["Ga", 0.5, 0.8333, 0.4261], ["Ga", 0.5, 0.3333, 0.4261], ["Ga", 0.6667, 0.6667, 0.4261], ["Ga", 0.8333, 1.0, 0.4261], ["Ga", 0.6667, 0.1667, 0.4261], ["Ga", 0.8333, 0.5, 0.4261], ["Ga", 0.0, 0.8333, 0.4261], ["Ga", 1.0, 0.3333, 0.4261], ["N", 0.0, 0.5, 0.4126], ["N", 0.1667, 0.8333, 0.4126], ["N", 0.0, 0.0, 0.4126], ["N", 0.1667, 0.3333, 0.4126], ["N", 0.3333, 0.6667, 0.4126], ["N", 0.3333, 0.1667, 0.4126], ["N", 0.5, 0.5, 0.4126], ["N", 0.6667, 0.8333, 0.4126], ["N", 0.5, 0.0, 0.4126], ["N", 0.6667, 0.3333, 0.4126], ["N", 0.8333, 0.6667, 0.4126], ["N", 0.8333, 0.1667, 0.4126], ["Ga", 0.0, 0.5, 0.3715], ["Ga", 0.1667, 0.8333, 0.3715], ["Ga", 0.0, 0.0, 0.3715], ["Ga", 0.1667, 0.3333, 0.3715], ["Ga", 0.3333, 0.6667, 0.3715], ["Ga", 0.3333, 0.1667, 0.3715], ["Ga", 0.5, 0.5, 0.3715], ["Ga", 0.6667, 0.8333, 0.3715], ["Ga", 0.5, 0.0, 0.3715], ["Ga", 0.6667, 0.3333, 0.3715], ["Ga", 0.8333, 0.6667, 0.3715], ["Ga", 0.8333, 0.1667, 0.3715], ["N", 0.1667, 0.6667, 0.358], ["N", 0.3333, 1.0, 0.358], ["N", 0.1667, 0.1667, 0.358], ["N", 0.3333, 0.5, 0.358], ["N", 0.5, 0.8333, 0.358], ["N", 0.5, 0.3333, 0.358], ["N", 0.6667, 0.6667, 0.358], ["N", 0.8333, 1.0, 0.358], ["N", 0.6667, 0.1667, 0.358], ["N", 0.8333, 0.5, 0.358], ["N", 0.0, 0.8333, 0.358], ["N", 1.0, 0.3333, 0.358], ["H", 0.3333, 1.0, 0.3366], ["H", 0.1667, 0.1667, 0.3366], ["H", 0.3333, 0.5, 0.3366], ["H", 0.5, 0.8333, 0.3366], ["H", 0.6667, 0.6667, 0.3366], ["H", 0.6667, 0.1667, 0.3366], ["H", 0.8333, 0.5, 0.3366], ["H", 0.0, 0.8333, 0.3366], ["H", 1.0, 0.3333, 0.3366], ["Ga", 0.003, 0.4981, 0.0025], ["Ga", 0.1667, 0.8323, 0.0005], ["Ga", 0.9998, 0.997, 0.0059], ["Ga", 0.1715, 0.3323, 0.0007], ["Ga", 0.3387, 0.6598, 0.9977], ["Ga", 0.3443, 0.1579, 0.9974], ["Ga", 0.4972, 0.5092, 0.0014], ["Ga", 0.6743, 0.8302, 0.9999], ["Ga", 0.5027, 0.9904, 0.0011], ["Ga", 0.6647, 0.332, 0.0042], ["Ga", 0.8385, 0.6669, 0.001], ["Ga", 0.8354, 0.1701, 0.0003], ["N", 0.1662, 0.6658, 0.0135], ["N", 0.3376, 0.9945, 0.014], ["N", 0.1748, 0.1622, 0.011], ["N", 0.3279, 0.4962, 0.016], ["N", 0.5045, 0.8256, 0.0131], ["N", 0.4989, 0.3369, 0.0116], ["N", 0.6727, 0.6646, 0.0142], ["N", 0.8373, 0.0067, 0.0144], ["N", 0.6666, 0.1657, 0.0133], ["N", 0.8342, 0.4952, 0.0139], ["N", 0.0, 0.8321, 0.0152], ["N", 0.0023, 0.3311, 0.0136], ["Ga", 0.1678, 0.6672, 0.0546], ["Ga", 0.3337, 0.9992, 0.0547], ["Ga", 0.1693, 0.1676, 0.0545], ["Ga", 0.3325, 0.5007, 0.0556], ["Ga", 0.4998, 0.831, 0.0543], ["Ga", 0.4986, 0.3341, 0.0545], ["Ga", 0.6675, 0.6667, 0.0549], ["Ga", 0.8325, 0.0006, 0.0556], ["Ga", 0.6665, 0.1656, 0.0552], ["Ga", 0.8341, 0.5001, 0.0555], ["Ga", 0.0002, 0.8321, 0.0559], ["Ga", 0.0006, 0.3329, 0.055], ["N", 0.0, 0.5, 0.0681], ["N", 0.1667, 0.8333, 0.0681], ["N", 0.0, 0.0, 0.0681], ["N", 0.1667, 0.3333, 0.0681], ["N", 0.3333, 0.6667, 0.0681], ["N", 0.3333, 0.1667, 0.0681], ["N", 0.5, 0.5, 0.0681], ["N", 0.6667, 0.8333, 0.0681], ["N", 0.5, 0.0, 0.0681], ["N", 0.6667, 0.3333, 0.0681], ["N", 0.8333, 0.6667, 0.0681], ["N", 0.8333, 0.1667, 0.0681], ["Ga", 0.0, 0.5, 0.1092], ["Ga", 0.1667, 0.8333, 0.1092], ["Ga", 0.0, 0.0, 0.1092], ["Ga", 0.1667, 0.3333, 0.1092], ["Ga", 0.3333, 0.6667, 0.1092], ["Ga", 0.3333, 0.1667, 0.1092], ["Ga", 0.5, 0.5, 0.1092], ["Ga", 0.6667, 0.8333, 0.1092], ["Ga", 0.5, 0.0, 0.1092], ["Ga", 0.6667, 0.3333, 0.1092], ["Ga", 0.8333, 0.6667, 0.1092], ["Ga", 0.8333, 0.1667, 0.1092], ["N", 0.1667, 0.6667, 0.1227], ["N", 0.3333, 1.0, 0.1227], ["N", 0.1667, 0.1667, 0.1227], ["N", 0.3333, 0.5, 0.1227], ["N", 0.5, 0.8333, 0.1227], ["N", 0.5, 0.3333, 0.1227], ["N", 0.6667, 0.6667, 0.1227], ["N", 0.8333, 1.0, 0.1227], ["N", 0.6667, 0.1667, 0.1227], ["N", 0.8333, 0.5, 0.1227], ["N", 0.0, 0.8333, 0.1227], ["N", 1.0, 0.3333, 0.1227], ["Ga", 0.1667, 0.6667, 0.1638], ["Ga", 0.3333, 1.0, 0.1638], ["Ga", 0.1667, 0.1667, 0.1638], ["Ga", 0.3333, 0.5, 0.1638], ["Ga", 0.5, 0.8333, 0.1638], ["Ga", 0.5, 0.3333, 0.1638], ["Ga", 0.6667, 0.6667, 0.1638], ["Ga", 0.8333, 1.0, 0.1638], ["Ga", 0.6667, 0.1667, 0.1638], ["Ga", 0.8333, 0.5, 0.1638], ["Ga", 0.0, 0.8333, 0.1638], ["Ga", 1.0, 0.3333, 0.1638], ["N", 0.0, 0.5, 0.1773], ["N", 0.1667, 0.8333, 0.1773], ["N", 0.0, 0.0, 0.1773], ["N", 0.1667, 0.3333, 0.1773], ["N", 0.3333, 0.6667, 0.1773], ["N", 0.3333, 0.1667, 0.1773], ["N", 0.5, 0.5, 0.1773], ["N", 0.6667, 0.8333, 0.1773], ["N", 0.5, 0.0, 0.1773], ["N", 0.6667, 0.3333, 0.1773], ["N", 0.8333, 0.6667, 0.1773], ["N", 0.8333, 0.1667, 0.1773], ["Ga", 0.0, 0.5, 0.2184], ["Ga", 0.1667, 0.8333, 0.2184], ["Ga", 0.0, 0.0, 0.2184], ["Ga", 0.1667, 0.3333, 0.2184], ["Ga", 0.3333, 0.6667, 0.2184], ["Ga", 0.3333, 0.1667, 0.2184], ["Ga", 0.5, 0.5, 0.2184], ["Ga", 0.6667, 0.8333, 0.2184], ["Ga", 0.5, 0.0, 0.2184], ["Ga", 0.6667, 0.3333, 0.2184], ["Ga", 0.8333, 0.6667, 0.2184], ["Ga", 0.8333, 0.1667, 0.2184], ["N", 0.1667, 0.6667, 0.2319], ["N", 0.3333, 1.0, 0.2319], ["N", 0.1667, 0.1667, 0.2319], ["N", 0.3333, 0.5, 0.2319], ["N", 0.5, 0.8333, 0.2319], ["N", 0.5, 0.3333, 0.2319], ["N", 0.6667, 0.6667, 0.2319], ["N", 0.8333, 1.0, 0.2319], ["N", 0.6667, 0.1667, 0.2319], ["N", 0.8333, 0.5, 0.2319], ["N", 0.0, 0.8333, 0.2319], ["N", 1.0, 0.3333, 0.2319], ["H", 0.3333, 1.0, 0.2533], ["H", 0.1667, 0.1667, 0.2533], ["H", 0.3333, 0.5, 0.2533], ["H", 0.5, 0.8333, 0.2533], ["H", 0.6667, 0.6667, 0.2533], ["H", 0.6667, 0.1667, 0.2533], ["H", 0.8333, 0.5, 0.2533], ["H", 0.0, 0.8333, 0.2533], ["H", 1.0, 0.3333, 0.2533], ["La", 0.3603, 0.7237, 0.8905], ["O", 0.0071, 0.7018, 0.6724], ["Si", 0.2139, 0.3599, 0.93], ["O", 0.758, 0.8684, 0.9654], ["La", 0.5189, 0.3753, 0.7038], ["O", 0.6554, 0.5953, 0.8658], ["O", 0.632, 0.5455, 0.9481], ["O", 0.8731, 0.6804, 0.6279], ["N", 0.2711, 0.5122, 0.8628], ["O", 0.4189, 0.4659, 0.7374], ["O", 0.2759, 0.3589, 0.6865], ["Si", 0.3207, 0.4071, 0.8466], ["O", 0.0482, 0.4766, 0.6952], ["Si", 0.137, 0.2279, 0.6986], ["N", 0.8893, 0.1022, 0.8551], ["O", 0.1571, 0.8246, 0.6267], ["O", 0.9877, 0.7736, 0.859], ["Si", 0.563, 0.851, 0.8141], ["Si", 0.1634, 0.1064, 0.9025], ["O", 0.2731, 0.68, 0.9631], ["O", 0.1489, 0.8852, 0.9651], ["Si", 0.9766, 0.6324, 0.8473], ["O", 0.0105, 0.1523, 0.6754], ["N", 0.6068, 0.3655, 0.8966], ["Si", 0.1587, 0.8553, 0.9325], ["N", 0.6863, 0.1888, 0.8663], ["La", 0.2485, 0.2946, 0.7742], ["O", 0.5286, 0.9817, 0.9627], ["O", 0.4123, 0.9341, 0.87], ["O", 0.4564, 0.5125, 0.8262], ["N", 0.1482, 0.3211, 0.6306], ["O", 0.3908, 0.3462, 0.868], ["O", 0.9617, 0.6076, 0.8147], ["N", 0.1889, 0.2786, 0.8274], ["O", 0.6392, 0.9323, 0.8785], ["O", 0.887, 0.8017, 0.781], ["N", 0.4734, 0.7576, 0.734], ["O", 0.3596, 0.6745, 0.6252], ["O", 0.2169, 0.718, 0.7756], ["La", 0.8404, 0.8152, 0.6681], ["O", 0.1827, 0.1227, 0.7134], ["N", 0.4226, 0.9757, 0.7662], ["O", 0.4988, 0.9565, 0.629], ["O", 0.1168, 0.63, 0.8589], ["Si", 0.7787, 0.5544, 0.9423], ["O", 0.5964, 0.9976, 0.8276], ["N", 0.1064, 0.056, 0.868], ["O", 0.9739, 0.3652, 0.8508], ["O", 0.832, 0.1956, 0.9604], ["Si", 0.7299, 0.5233, 0.8827], ["O", 0.0665, 0.2765, 0.7242], ["O", 0.8626, 0.1794, 0.6316], ["O", 0.4679, 0.602, 0.9708], ["Si", 0.4718, 0.6181, 0.751], ["O", 0.7384, 0.5225, 0.6932], ["O", 0.7907, 0.5497, 0.7612], ["N", 0.665, 0.0408, 0.7353], ["O", 0.0046, 0.466, 0.9584], ["Si", 0.67, 0.2519, 0.898], ["O", 0.9833, 0.0194, 0.6295], ["O", 0.9509, 0.8708, 0.7121], ["Si", 0.5025, 0.1602, 0.7674], ["O", 0.8172, 0.2678, 0.7073], ["Si", 0.0215, 0.6917, 0.6392], ["Si", 0.2757, 0.6399, 0.7949], ["La", 0.85, 0.407, 0.7901], ["La", 0.7921, 0.3698, 0.6601], ["O", 0.147, 0.5125, 0.8117], ["O", 0.3451, 0.5679, 0.7756], ["O", 0.8226, 0.6098, 0.9101], ["Si", 0.8643, 0.3324, 0.942], ["Si", 0.9987, 0.8909, 0.8799], ["N", 0.0805, 0.923, 0.9119], ["Si", 0.5684, 0.0185, 0.86], ["Si", 0.1494, 0.5856, 0.9425], ["O", 0.7557, 0.3929, 0.9485], ["O", 0.3327, 0.1677, 0.9073], ["O", 0.6377, 0.815, 0.6306], ["O", 0.3856, 0.2074, 0.7716], ["O", 0.4267, 0.1554, 0.963], ["O", 0.8355, 0.5052, 0.8623], ["N", 0.393, 0.4292, 0.9221], ["Si", 0.1322, 0.498, 0.8465], ["Si", 0.5486, 0.8193, 0.7009], ["O", 0.6213, 0.6597, 0.7655], ["N", 0.6028, 0.9915, 0.7038], ["Si", 0.2422, 0.8748, 0.7678], ["La", 0.738, 0.9693, 0.9305], ["Si", 0.0045, 0.1718, 0.6405], ["O", 0.9727, 0.4334, 0.7483], ["O", 0.3952, 0.7417, 0.8172], ["Si", 0.4344, 0.3314, 0.8995], ["O", 0.018, 0.5433, 0.6299], ["N", 0.1556, 0.8668, 0.7382], ["Si", 0.6184, 0.6232, 0.8342], ["O", 0.5932, 0.2208, 0.6853], ["O", 0.1933, 0.3606, 0.9636], ["Si", 0.0901, 0.9702, 0.73], ["O", 0.8364, 0.8669, 0.8824], ["O", 0.655, 0.7645, 0.694], ["N", 0.1049, 0.206, 0.9159], ["N", 0.8464, 0.2961, 0.9063], ["Si", 0.8626, 0.2349, 0.8697], ["O", 0.8892, 0.6566, 0.9647], ["O", 0.7064, 0.5922, 0.811], ["O", 0.1882, 0.4974, 0.9205], ["Si", 0.7635, 0.9244, 0.86], ["Si", 0.6439, 0.1584, 0.7121], ["Si", 0.4561, 0.0522, 0.9438], ["Si", 0.0316, 0.9366, 0.7891], ["Si", 0.0599, 0.1281, 0.8413], ["O", 0.6009, 0.8792, 0.7817], ["Si", 0.4928, 0.8152, 0.6392], ["O", 0.6473, 0.3484, 0.6277], ["O", 0.6292, 0.2314, 0.7893], ["O", 0.5687, 0.2207, 0.7354], ["Si", 0.5104, 0.5825, 0.939], ["Si", 0.7502, 0.6489, 0.7787], ["O", 0.0041, 0.0133, 0.8152], ["La", 0.9579, 0.6392, 0.7201], ["O", 0.5433, 0.7193, 0.9205], ["O", 0.4439, 0.7679, 0.6726], ["O", 0.0695, 0.0387, 0.7609], ["O", 0.1659, 0.915, 0.7937], ["La", 0.2201, 0.5119, 0.661], ["O", 0.5771, 0.1273, 0.9198], ["O", 0.3275, 0.9274, 0.9264], ["N", 0.6619, 0.7992, 0.8341], ["Si", 0.5332, 0.9142, 0.7543], ["O", 0.1148, 0.6902, 0.9241], ["Si", 0.9762, 0.358, 0.7197]]}, "structure_after_r2scan": {"lattice_angstrom": [[9.567, 5.524, 0.0], [-9.567, 5.524, 0.0], [0.0, 0.0, 47.563]], "sites_fractional": [["Ga", 0.0007, 0.5056, 0.5901], ["Ga", 0.1679, 0.8364, 0.5888], ["Ga", 0.9982, 0.0011, 0.5902], ["Ga", 0.1675, 0.3392, 0.5911], ["Ga", 0.3348, 0.6687, 0.5866], ["Ga", 0.3346, 0.1712, 0.5836], ["Ga", 0.4975, 0.5003, 0.5951], ["Ga", 0.6654, 0.8341, 0.5904], ["Ga", 0.5033, 0.0013, 0.5906], ["Ga", 0.6653, 0.3364, 0.5902], ["Ga", 0.8335, 0.6695, 0.589], ["Ga", 0.8344, 0.1701, 0.5915], ["N", 0.167, 0.6692, 0.5757], ["N", 0.3365, 0.003, 0.577], ["N", 0.1651, 0.1683, 0.5766], ["N", 0.3321, 0.5002, 0.5761], ["N", 0.5026, 0.8366, 0.5752], ["N", 0.5007, 0.3367, 0.5758], ["N", 0.667, 0.6691, 0.5774], ["N", 0.8318, 0.0024, 0.5772], ["N", 0.6682, 0.1682, 0.5774], ["N", 0.834, 0.5032, 0.5763], ["N", 0.0014, 0.8387, 0.5759], ["N", 0.998, 0.3376, 0.5769], ["Ga", 0.1662, 0.666, 0.5349], ["Ga", 0.3343, 0.9992, 0.5349], ["Ga", 0.1649, 0.167, 0.535], ["Ga", 0.3337, 0.4991, 0.5356], ["Ga", 0.5012, 0.834, 0.5348], ["Ga", 0.5019, 0.3361, 0.5349], ["Ga", 0.666, 0.6666, 0.5361], ["Ga", 0.8323, 0.0002, 0.5359], ["Ga", 0.6675, 0.1669, 0.5361], ["Ga", 0.8337, 0.5005, 0.5355], ["Ga", 0.9996, 0.8341, 0.5352], ["Ga", 0.9996, 0.3341, 0.5359], ["N", 0.0, 0.5, 0.5218], ["N", 0.1667, 0.8333, 0.5218], ["N", 0.0, 0.0, 0.5218], ["N", 0.1667, 0.3333, 0.5218], ["N", 0.3333, 0.6667, 0.5218], ["N", 0.3333, 0.1667, 0.5218], ["N", 0.5, 0.5, 0.5218], ["N", 0.6667, 0.8333, 0.5218], ["N", 0.5, 0.0, 0.5218], ["N", 0.6667, 0.3333, 0.5218], ["N", 0.8333, 0.6667, 0.5218], ["N", 0.8333, 0.1667, 0.5218], ["Ga", 0.0, 0.5, 0.4807], ["Ga", 0.1667, 0.8333, 0.4807], ["Ga", 0.0, 0.0, 0.4807], ["Ga", 0.1667, 0.3333, 0.4807], ["Ga", 0.3333, 0.6667, 0.4807], ["Ga", 0.3333, 0.1667, 0.4807], ["Ga", 0.5, 0.5, 0.4807], ["Ga", 0.6667, 0.8333, 0.4807], ["Ga", 0.5, 0.0, 0.4807], ["Ga", 0.6667, 0.3333, 0.4807], ["Ga", 0.8333, 0.6667, 0.4807], ["Ga", 0.8333, 0.1667, 0.4807], ["N", 0.1667, 0.6667, 0.4672], ["N", 0.3333, 1.0, 0.4672], ["N", 0.1667, 0.1667, 0.4672], ["N", 0.3333, 0.5, 0.4672], ["N", 0.5, 0.8333, 0.4672], ["N", 0.5, 0.3333, 0.4672], ["N", 0.6667, 0.6667, 0.4672], ["N", 0.8333, 1.0, 0.4672], ["N", 0.6667, 0.1667, 0.4672], ["N", 0.8333, 0.5, 0.4672], ["N", 0.0, 0.8333, 0.4672], ["N", 1.0, 0.3333, 0.4672], ["Ga", 0.1667, 0.6667, 0.4261], ["Ga", 0.3333, 1.0, 0.4261], ["Ga", 0.1667, 0.1667, 0.4261], ["Ga", 0.3333, 0.5, 0.4261], ["Ga", 0.5, 0.8333, 0.4261], ["Ga", 0.5, 0.3333, 0.4261], ["Ga", 0.6667, 0.6667, 0.4261], ["Ga", 0.8333, 1.0, 0.4261], ["Ga", 0.6667, 0.1667, 0.4261], ["Ga", 0.8333, 0.5, 0.4261], ["Ga", 0.0, 0.8333, 0.4261], ["Ga", 1.0, 0.3333, 0.4261], ["N", 0.0, 0.5, 0.4126], ["N", 0.1667, 0.8333, 0.4126], ["N", 0.0, 0.0, 0.4126], ["N", 0.1667, 0.3333, 0.4126], ["N", 0.3333, 0.6667, 0.4126], ["N", 0.3333, 0.1667, 0.4126], ["N", 0.5, 0.5, 0.4126], ["N", 0.6667, 0.8333, 0.4126], ["N", 0.5, 0.0, 0.4126], ["N", 0.6667, 0.3333, 0.4126], ["N", 0.8333, 0.6667, 0.4126], ["N", 0.8333, 0.1667, 0.4126], ["Ga", 0.0, 0.5, 0.3715], ["Ga", 0.1667, 0.8333, 0.3715], ["Ga", 0.0, 0.0, 0.3715], ["Ga", 0.1667, 0.3333, 0.3715], ["Ga", 0.3333, 0.6667, 0.3715], ["Ga", 0.3333, 0.1667, 0.3715], ["Ga", 0.5, 0.5, 0.3715], ["Ga", 0.6667, 0.8333, 0.3715], ["Ga", 0.5, 0.0, 0.3715], ["Ga", 0.6667, 0.3333, 0.3715], ["Ga", 0.8333, 0.6667, 0.3715], ["Ga", 0.8333, 0.1667, 0.3715], ["N", 0.1667, 0.6667, 0.358], ["N", 0.3333, 1.0, 0.358], ["N", 0.1667, 0.1667, 0.358], ["N", 0.3333, 0.5, 0.358], ["N", 0.5, 0.8333, 0.358], ["N", 0.5, 0.3333, 0.358], ["N", 0.6667, 0.6667, 0.358], ["N", 0.8333, 1.0, 0.358], ["N", 0.6667, 0.1667, 0.358], ["N", 0.8333, 0.5, 0.358], ["N", 0.0, 0.8333, 0.358], ["N", 1.0, 0.3333, 0.358], ["H", 0.3333, 1.0, 0.3366], ["H", 0.1667, 0.1667, 0.3366], ["H", 0.3333, 0.5, 0.3366], ["H", 0.5, 0.8333, 0.3366], ["H", 0.6667, 0.6667, 0.3366], ["H", 0.6667, 0.1667, 0.3366], ["H", 0.8333, 0.5, 0.3366], ["H", 0.0, 0.8333, 0.3366], ["H", 1.0, 0.3333, 0.3366], ["Ga", 0.0015, 0.4976, 0.002], ["Ga", 0.1644, 0.832, 0.0], ["Ga", 0.9983, 0.9963, 0.0038], ["Ga", 0.1693, 0.3315, 0.0003], ["Ga", 0.3357, 0.6586, 0.9971], ["Ga", 0.3417, 0.1589, 0.9973], ["Ga", 0.4949, 0.5091, 0.0009], ["Ga", 0.6718, 0.8305, 0.9996], ["Ga", 0.4998, 0.9905, 0.0009], ["Ga", 0.6636, 0.332, 0.0028], ["Ga", 0.8365, 0.6663, 0.0003], ["Ga", 0.8333, 0.1696, 0.9997], ["N", 0.1645, 0.6655, 0.0133], ["N", 0.3351, 0.9947, 0.0138], ["N", 0.1727, 0.1621, 0.011], ["N", 0.3258, 0.4957, 0.0158], ["N", 0.5014, 0.825, 0.0128], ["N", 0.4979, 0.3372, 0.0114], ["N", 0.6709, 0.6647, 0.0138], ["N", 0.836, 0.0062, 0.0139], ["N", 0.6645, 0.1651, 0.0131], ["N", 0.833, 0.4952, 0.0134], ["N", 0.9978, 0.8313, 0.0147], ["N", 0.0003, 0.3307, 0.0134], ["Ga", 0.1674, 0.6671, 0.0543], ["Ga", 0.3334, 0.9992, 0.0545], ["Ga", 0.1687, 0.1671, 0.0541], ["Ga", 0.3321, 0.5005, 0.0555], ["Ga", 0.4994, 0.8309, 0.054], ["Ga", 0.4986, 0.3342, 0.0542], ["Ga", 0.6674, 0.6667, 0.0546], ["Ga", 0.8328, 0.0008, 0.0551], ["Ga", 0.6663, 0.1657, 0.0549], ["Ga", 0.8339, 0.5001, 0.0551], ["Ga", 0.9999, 0.8324, 0.0554], ["Ga", 0.0003, 0.3328, 0.0547], ["N", 0.0, 0.5, 0.0681], ["N", 0.1667, 0.8333, 0.0681], ["N", 0.0, 0.0, 0.0681], ["N", 0.1667, 0.3333, 0.0681], ["N", 0.3333, 0.6667, 0.0681], ["N", 0.3333, 0.1667, 0.0681], ["N", 0.5, 0.5, 0.0681], ["N", 0.6667, 0.8333, 0.0681], ["N", 0.5, 0.0, 0.0681], ["N", 0.6667, 0.3333, 0.0681], ["N", 0.8333, 0.6667, 0.0681], ["N", 0.8333, 0.1667, 0.0681], ["Ga", 0.0, 0.5, 0.1092], ["Ga", 0.1667, 0.8333, 0.1092], ["Ga", 0.0, 0.0, 0.1092], ["Ga", 0.1667, 0.3333, 0.1092], ["Ga", 0.3333, 0.6667, 0.1092], ["Ga", 0.3333, 0.1667, 0.1092], ["Ga", 0.5, 0.5, 0.1092], ["Ga", 0.6667, 0.8333, 0.1092], ["Ga", 0.5, 0.0, 0.1092], ["Ga", 0.6667, 0.3333, 0.1092], ["Ga", 0.8333, 0.6667, 0.1092], ["Ga", 0.8333, 0.1667, 0.1092], ["N", 0.1667, 0.6667, 0.1227], ["N", 0.3333, 1.0, 0.1227], ["N", 0.1667, 0.1667, 0.1227], ["N", 0.3333, 0.5, 0.1227], ["N", 0.5, 0.8333, 0.1227], ["N", 0.5, 0.3333, 0.1227], ["N", 0.6667, 0.6667, 0.1227], ["N", 0.8333, 1.0, 0.1227], ["N", 0.6667, 0.1667, 0.1227], ["N", 0.8333, 0.5, 0.1227], ["N", 0.0, 0.8333, 0.1227], ["N", 1.0, 0.3333, 0.1227], ["Ga", 0.1667, 0.6667, 0.1638], ["Ga", 0.3333, 1.0, 0.1638], ["Ga", 0.1667, 0.1667, 0.1638], ["Ga", 0.3333, 0.5, 0.1638], ["Ga", 0.5, 0.8333, 0.1638], ["Ga", 0.5, 0.3333, 0.1638], ["Ga", 0.6667, 0.6667, 0.1638], ["Ga", 0.8333, 1.0, 0.1638], ["Ga", 0.6667, 0.1667, 0.1638], ["Ga", 0.8333, 0.5, 0.1638], ["Ga", 0.0, 0.8333, 0.1638], ["Ga", 1.0, 0.3333, 0.1638], ["N", 0.0, 0.5, 0.1773], ["N", 0.1667, 0.8333, 0.1773], ["N", 0.0, 0.0, 0.1773], ["N", 0.1667, 0.3333, 0.1773], ["N", 0.3333, 0.6667, 0.1773], ["N", 0.3333, 0.1667, 0.1773], ["N", 0.5, 0.5, 0.1773], ["N", 0.6667, 0.8333, 0.1773], ["N", 0.5, 0.0, 0.1773], ["N", 0.6667, 0.3333, 0.1773], ["N", 0.8333, 0.6667, 0.1773], ["N", 0.8333, 0.1667, 0.1773], ["Ga", 0.0, 0.5, 0.2184], ["Ga", 0.1667, 0.8333, 0.2184], ["Ga", 0.0, 0.0, 0.2184], ["Ga", 0.1667, 0.3333, 0.2184], ["Ga", 0.3333, 0.6667, 0.2184], ["Ga", 0.3333, 0.1667, 0.2184], ["Ga", 0.5, 0.5, 0.2184], ["Ga", 0.6667, 0.8333, 0.2184], ["Ga", 0.5, 0.0, 0.2184], ["Ga", 0.6667, 0.3333, 0.2184], ["Ga", 0.8333, 0.6667, 0.2184], ["Ga", 0.8333, 0.1667, 0.2184], ["N", 0.1667, 0.6667, 0.2319], ["N", 0.3333, 1.0, 0.2319], ["N", 0.1667, 0.1667, 0.2319], ["N", 0.3333, 0.5, 0.2319], ["N", 0.5, 0.8333, 0.2319], ["N", 0.5, 0.3333, 0.2319], ["N", 0.6667, 0.6667, 0.2319], ["N", 0.8333, 1.0, 0.2319], ["N", 0.6667, 0.1667, 0.2319], ["N", 0.8333, 0.5, 0.2319], ["N", 0.0, 0.8333, 0.2319], ["N", 1.0, 0.3333, 0.2319], ["H", 0.3333, 1.0, 0.2533], ["H", 0.1667, 0.1667, 0.2533], ["H", 0.3333, 0.5, 0.2533], ["H", 0.5, 0.8333, 0.2533], ["H", 0.6667, 0.6667, 0.2533], ["H", 0.6667, 0.1667, 0.2533], ["H", 0.8333, 0.5, 0.2533], ["H", 0.0, 0.8333, 0.2533], ["H", 1.0, 0.3333, 0.2533], ["La", 0.3396, 0.7145, 0.8876], ["O", 0.9988, 0.71, 0.6725], ["Si", 0.2044, 0.3539, 0.9295], ["O", 0.7433, 0.8676, 0.9642], ["La", 0.5287, 0.3589, 0.7082], ["O", 0.6442, 0.5896, 0.865], ["O", 0.6264, 0.55, 0.9451], ["O", 0.8696, 0.6914, 0.6277], ["N", 0.2542, 0.5024, 0.8613], ["O", 0.4106, 0.4616, 0.7371], ["O", 0.2847, 0.3523, 0.6856], ["Si", 0.3079, 0.4, 0.8454], ["O", 0.0595, 0.4783, 0.6945], ["Si", 0.1434, 0.2274, 0.6981], ["N", 0.8775, 0.096, 0.8539], ["O", 0.1518, 0.8232, 0.6268], ["O", 0.9753, 0.7676, 0.8573], ["Si", 0.5477, 0.8423, 0.8141], ["Si", 0.1532, 0.0995, 0.9015], ["O", 0.2659, 0.6748, 0.9627], ["O", 0.1419, 0.8795, 0.9644], ["Si", 0.9631, 0.6259, 0.8454], ["O", 0.0148, 0.1573, 0.6752], ["N", 0.5961, 0.3613, 0.8955], ["Si", 0.1501, 0.8503, 0.9317], ["N", 0.6749, 0.183, 0.8657], ["La", 0.2491, 0.2926, 0.7715], ["O", 0.5169, 0.9802, 0.9623], ["O", 0.4003, 0.9292, 0.8689], ["O", 0.4455, 0.5072, 0.8255], ["N", 0.1469, 0.3262, 0.6301], ["O", 0.3777, 0.3404, 0.8672], ["O", 0.9491, 0.6006, 0.8128], ["N", 0.1783, 0.271, 0.8258], ["O", 0.628, 0.928, 0.8776], ["O", 0.8848, 0.7968, 0.7795], ["N", 0.4679, 0.7524, 0.7324], ["O", 0.3588, 0.686, 0.6254], ["O", 0.2159, 0.7201, 0.7746], ["La", 0.8361, 0.8234, 0.6677], ["O", 0.1791, 0.1155, 0.7125], ["N", 0.4219, 0.9765, 0.7637], ["O", 0.5004, 0.9668, 0.6286], ["O", 0.1028, 0.6223, 0.857], ["Si", 0.7715, 0.5547, 0.9408], ["O", 0.5846, 0.9915, 0.8268], ["N", 0.095, 0.0499, 0.8672], ["O", 0.9589, 0.3576, 0.8489], ["O", 0.8217, 0.1957, 0.96], ["Si", 0.7199, 0.5181, 0.8815], ["O", 0.0827, 0.2831, 0.7245], ["O", 0.8631, 0.1794, 0.6314], ["O", 0.4605, 0.5965, 0.9703], ["Si", 0.4651, 0.6146, 0.7502], ["O", 0.7438, 0.493, 0.6949], ["O", 0.7786, 0.5437, 0.7599], ["N", 0.672, 0.0277, 0.7362], ["O", 0.9969, 0.4648, 0.9579], ["Si", 0.6602, 0.2484, 0.8973], ["O", 0.9863, 0.0242, 0.6292], ["O", 0.9408, 0.8702, 0.7123], ["Si", 0.508, 0.16, 0.7668], ["O", 0.8344, 0.2591, 0.7076], ["Si", 0.013, 0.6934, 0.6395], ["Si", 0.2663, 0.6358, 0.7941], ["La", 0.8335, 0.3978, 0.7878], ["La", 0.7923, 0.3481, 0.6604], ["O", 0.1351, 0.5064, 0.8099], ["O", 0.3399, 0.5672, 0.775], ["O", 0.8176, 0.605, 0.9085], ["Si", 0.8559, 0.3317, 0.9411], ["Si", 0.9876, 0.8841, 0.8789], ["N", 0.0717, 0.9157, 0.9107], ["Si", 0.5567, 0.0139, 0.8591], ["Si", 0.1432, 0.5813, 0.9419], ["O", 0.7481, 0.3936, 0.9477], ["O", 0.3228, 0.1622, 0.9062], ["O", 0.64, 0.8274, 0.6304], ["O", 0.3953, 0.2139, 0.7632], ["O", 0.4165, 0.155, 0.9622], ["O", 0.8226, 0.4987, 0.8604], ["N", 0.383, 0.4242, 0.9215], ["Si", 0.1171, 0.4894, 0.8446], ["Si", 0.5547, 0.8103, 0.7001], ["O", 0.617, 0.6588, 0.7638], ["N", 0.6494, 0.9863, 0.7034], ["Si", 0.2404, 0.8766, 0.7666], ["La", 0.7062, 0.9631, 0.9304], ["Si", 0.007, 0.1758, 0.6404], ["O", 0.9787, 0.4351, 0.748], ["O", 0.38, 0.7342, 0.8179], ["Si", 0.4229, 0.3265, 0.8986], ["O", 0.0047, 0.5435, 0.6301], ["N", 0.1504, 0.8659, 0.7375], ["Si", 0.6075, 0.6178, 0.8333], ["O", 0.5938, 0.1948, 0.6883], ["O", 0.1831, 0.3562, 0.963], ["Si", 0.0824, 0.9665, 0.7296], ["O", 0.8254, 0.8601, 0.8813], ["O", 0.6334, 0.725, 0.6923], ["N", 0.0976, 0.2016, 0.9149], ["N", 0.8365, 0.2939, 0.9055], ["Si", 0.8506, 0.2282, 0.8684], ["O", 0.8801, 0.657, 0.9635], ["O", 0.6965, 0.5904, 0.8098], ["O", 0.1788, 0.4914, 0.9199], ["Si", 0.7524, 0.9184, 0.8593], ["Si", 0.6641, 0.1476, 0.7135], ["Si", 0.4449, 0.0512, 0.9431], ["Si", 0.0269, 0.9339, 0.7883], ["Si", 0.0497, 0.1215, 0.8402], ["O", 0.5805, 0.8621, 0.7815], ["Si", 0.4945, 0.8262, 0.639], ["O", 0.6574, 0.3367, 0.6276], ["O", 0.61, 0.2263, 0.7932], ["O", 0.6128, 0.2287, 0.7389], ["Si", 0.4982, 0.579, 0.9379], ["Si", 0.7441, 0.6468, 0.7776], ["O", 0.9921, 0.0032, 0.8148], ["La", 0.9574, 0.636, 0.7192], ["O", 0.5214, 0.7143, 0.9198], ["O", 0.4512, 0.7816, 0.6723], ["O", 0.0642, 0.038, 0.7604], ["O", 0.1664, 0.9199, 0.7927], ["La", 0.2408, 0.5138, 0.6611], ["O", 0.5677, 0.1242, 0.9193], ["O", 0.319, 0.9257, 0.9256], ["N", 0.6485, 0.7927, 0.8337], ["Si", 0.5269, 0.9055, 0.7532], ["O", 0.1104, 0.6864, 0.9231], ["Si", 0.9902, 0.3627, 0.7196]]}, "definitions": "The barrier for holes is the channel's valence edge less the insulator's, and that for electrons is the insulator's conduction edge less the channel's. By our own rule, the glass's valence edge passes over one filled level for every 20 anions, which in oxides usually puts it 0.2 to 0.7 eV under the highest, and with nitrogen can put it further. Its conduction edge passes over up to as many empty levels that are spread over fewer than ten atoms.", "run_times": ["r²SCAN and HSE06 on the channel's crystal (4 atoms): 11 s on 16 vCPUs (Intel Xeon).", "melt, quench and vibrations of the glass with PET-MAD, 6 runs (109 atoms): 843 to 1,256 s each on 4 vCPUs (Intel Xeon).", "r²SCAN relaxation of the glass in the DFT code, 6 runs (109 atoms): 175 to 300 s each on 16 vCPUs (AMD EPYC, Intel Xeon).", "levels of the glass in the DFT code, once with HSE06 and twice with dielectric-dependent PBE0, 6 runs (109 atoms): 195 to 388 s each on 16 vCPUs (AMD EPYC, Intel Xeon).", "melt and quench of the insulator on the channel with PET-MAD, 10 runs (299 atoms): 938 to 2,266 s each on 16 vCPUs (AMD EPYC, Intel Xeon).", "r²SCAN relaxation of the stack in the DFT code, 10 runs (389 atoms): 418 to 1,107 s each on 16 vCPUs (AMD EPYC, Intel Xeon)."]}